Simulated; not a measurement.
{"formula": "Ba2ScUS6", "space_group": "P2_1/c", "property": "band gap", "method": {"name": "HSE06, without phonons or spin–orbit coupling", "program": "dft", "known_error": "We have no test on such magnets, and in our tests on four magnetic dioxides of actinides HSE06 missed the measured gap by 0.3 eV on average."}, "notes": ["Whether the gap is direct is judged in the zone of the magnetic cell, which is twice as large as the crystal's primitive cell and folds its bands.", "Spin–orbit coupling, which is left out, splits a partly filled f shell, and may change this gap markedly.", "The remaining notes are on the crystal's structure and ground state.", "A partly filled 5f shell has several states in r²SCAN, and a calculation can end in one that is up to 0.1 eV per atom above the lowest, with another gap and another ranking of the magnetic orders.", "The ground state's moments on uranium are the spins alone, without the orbital moments that spin–orbit coupling brings. The real moments on uranium, and their order, may be quite different, or they may vanish.", "r²SCAN puts the filled 5f levels of uranium too high and the empty ones too low, so the real gap may be much wider than r²SCAN's.", "r²SCAN+rVV10 can choose the wrong magnetic order, or give one to a crystal that really has none."], "caution": "The crystal's structure or ground state is in some doubt; see the notes after the results.", "structure": {"cell": {"a": 7.094, "b": 7.187, "c": 12.328, "beta": 125.01}, "sites": [["Ba", "4e", 0.2386, 0.0478, 0.7493], ["Sc", "2a", 0, 0, 0], ["U", "2d", 0.5, 0, 0.5], ["S", "4e", 0.1726, 0.2117, 0.4643], ["S", "4e", 0.2523, 0.7086, 0.4644], ["S", "4e", 0.3161, 0.0075, 0.248]], "relaxed_in": "r²SCAN+rVV10", "starting_structure": "a calculated one from the Alexandria database"}, "values": {"band_gap_eV": 2.36, "gap_type": "indirect", "least_direct_gap_eV": 2.43, "band_gap_with_spin_orbit_eV": null}, "ground_state": {"method": "r²SCAN+rVV10", "program": "dft", "energy_above_hull_meV_per_atom": 0, "band_gap_eV": 1.33, "band_gap_with_spin_orbit_eV": 1.13, "magnetic_order": "antiferromagnetic"}, "notes_on_the_results": {"notes": ["HSE06 with spin–orbit coupling isn't set up here for magnets. The change that the coupling makes in r²SCAN+rVV10 would leave a gap of 2.16 eV, but what it does to this partly filled shell there needn't hold in HSE06.", "The remaining notes are on the crystal's structure and ground state.", "The ground state's band edges weren't searched for again with spin–orbit coupling, so its gap with that may be too wide."]}, "run_times": {"this_property": ["HSE06 single point with band energies, 2 runs (40 atoms, 9 k-points, bands at 7 k-points, spin-polarised): 18 to 23 min each on 32 vCPUs.", "PBEsol+U single point, 2 runs (40 atoms, 2 k-points, spin-polarised): 40 to 48 s each on 4 vCPUs (Intel Xeon).", "PBEsol+U search for the lowest filling of the orbitals (40 atoms, 2 k-points, spin-polarised, light settings): 48 s on 4 vCPUs (Intel Xeon).", "Together these used 22 vCPU-hours."]}}